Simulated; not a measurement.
{"subject": "A step of wet etching: the Si–O bond of Si(OH)₃–OSiH₃, attacked in water by H₃PO₄, with 3 further water molecules", "context": "The cluster is a free molecule that stands for one site of SiO₂, with no lattice to hold it. The etchant is met in hot phosphoric acid. Clusters and etchants are crossed systematically, so this needn't be a workable etch, and one step's rate isn't a film's etch rate.", "cluster_smiles": "O[Si:1](O)(O)[O:2][SiH3]", "etchant_smiles": "[OH:3]P(O)(O)=O", "numbered_atoms": "1 is the centre, 2 leaves it, and 3 or an atom like it attacks. Protons on N, O, S and halogens are free to move, so the names are of the starting forms.", "total_charge": 0, "method": {"search": "A learned potential (OrbMol-v2), with a correction for the solvent that we fitted to DFT, searched at random for the complexes, intermediates and saddles, with protons passing directly or by way of the other molecules. It kept only paths on which the named etchant breaks the named bond, though a water may bind the centre too, and which leave the cluster's other bonds whole. So an attack by another of the molecules, on another bond or on a capping group may be faster. Most of that search ran on a quicker network that we taught to copy the potential, which then refined the lowest. All structures are closed shells, so no path by way of radicals, or of the solid's own electrons and holes, was searched.", "structures_and_vibrations": "B3LYP-D4 in PySCF, in a C-PCM continuum of water with SMD's radii (but at least 2 Å for metals), then converged the lowest candidates, followed each saddle downhill to both its ends by relaxations in short steps, and gave the vibrations, by differences of its forces. Its basis is def2-SVP on H to F, and def2-TZVP on heavier atoms without the main groups' f functions, with diffuse functions on N, chalcogens and halogens. Every structure, vibration and energy here is from DFT or beyond. ", "energies": "Final energies are single points by PySCF, in the def2-TZVPD basis with density fitting, in SMD's continuum of water at 25 °C, with SMD18's radii for Br and I and at least 2 Å for each metal. Elements past Kr have def2's scalar-relativistic core potentials, and there is no other relativity, no spin–orbit coupling and no counterpoise correction. The second continuum is C-PCM, with 1.2 times the van der Waals radii (1.32 Å for H, and at least 2.4 Å for metals) and no surface tensions. The values in a vacuum are on the same structures. There most ions with two or more negative charges don't bind their last electrons, which only the basis holds in. CCSD(T) is a composite estimate of its basis limit in a vacuum, with ωB97M-V's solvation energy added: Hartree–Fock in quadruple zeta, MP2's correlation extrapolated from triple and quadruple zeta (both by PySCF), and Psi4's DLPNO-CCSD(T) less its local MP2 in triple zeta, with its normal cut-offs, but for a tight one on pairs and looser ones on triples. The bases are jun-cc-pV(n+d)Z for H, B to F and Al to Cl, cc-pwCVnZ for the d block, and aug-cc-pwCVnZ less its highest diffuse shell for the heavier p block, with core potentials from Cu on. The d block's outer cores and the heavier p block's d shells are correlated, and other cores are frozen. On 14 small reactions of ours, the local approximation was 0.014 eV (0.6% of their mean size) from canonical CCSD(T) on average, and at most 0.04 eV (3%), and bound every complex a little too weakly.", "charges_and_bond_orders": "Charges, Wiberg's bond orders (both in intrinsic atomic orbitals) and frontier levels are ωB97M-V's in SMD. Atoms are numbered by their lines in that point's own structure, and angles are in degrees.", "free_energies": "A free energy adds to each method's energy the zero-point and thermal terms of a rigid rotor and harmonic oscillator, with Grimme's free-rotor entropy for soft modes, at 1 mol/L. Each state is the lowest arrangement that was found for it, with no symmetry number or entropy of conformers, so values are for one bond. Changes of conformer and of hydrogen bonds, the moves of protons away from an intermediate's centre or within the reactants' and products' complexes, and a metal's uptake of water are all taken to be fast.", "barriers_and_rates": "The barrier is the largest rise in free energy along the path, from the separate reactants, their complex, or any intermediate that is reached before that rise's top. B3LYP-D4, with estimated thermal terms, judges which minima off the path are so reached. But where such a minimum seemed deep enough to raise the barrier, and its way in lay within about 30 kJ/mol of that top, ωB97M-V at 25 °C settles it for all methods. Every method's barrier is along the path that is lowest by ωB97M-V, which needn't be its own lowest. Rates are Eyring's, with no tunnelling or recrossing. The continuum is that of pure water at 25 °C at every temperature, which is a rough stand-in for a hot or concentrated bath, and its own entropy is counted in the energy. Bringing molecules together costs a gas's entropy here, so a barrier from the separate reactants probably grows too fast with temperature, by roughly 15 kJ/mol in 100 K, and these rates give no reliable activation energy."}, "known_errors": "These calculations missed their check against measurements, in every method. On 31 measured rates of molecules in water, ωB97M-V's barriers are 13 kJ/mol (17%) off on average, which is over a hundredfold in rate. It orders 49 of 53 clearly different pairs of molecules' rates rightly, but its differences are about as far off as the measured ones are large. Against 19 etch rates of Si, Ge and their compounds, each taken as one site's barrier, it's 27 kJ/mol (30%) off, and orders only 16 of 21 clear pairs rightly, so it doesn't predict selectivities. Its 22 activation energies are 30 kJ/mol (51%) too low on average. No molecule tested an oxidation, fluoride's attack on Si, or any bond of Si or Ge but Si–O, and nothing tested HfO₂, ZrO₂, a low-k film or any III–V compound but AlN. For Si–O bonds, ωB97M-V's barriers are 13 kJ/mol (19%) too high on average for four methylsiloxanes with H₃O⁺ and OH⁻, but 30 (30%) too low against six etch rates of silica. In our own tests, three new searches in place of the one, with an earlier and less thorough way of following them up, moved 102 barriers by 4 kJ/mol (6%) on average, 13 of them by over 10, and by at most 26. Converging and vibrating the structures again in a triple-zeta basis on every atom moved 21 smaller cases' barriers by 1.2 kJ/mol (1.4%) on average, and by at most 4. The forces leave out the grid's response. Adding it, on a finer grid, moved 34 structures' free energies by 0.3 kJ/mol on average (0.4% of a typical barrier), and by at most 3.", "separate_reactants": {"about": "The zero of every level is the cluster alone at 1 mol/L, and the etchant together with its waters at 1 mol/L, each in the continuum.", "cluster": {"centre": "Si2", "centre's_charge": 1.97, "centre's_neighbours": [{"atoms": "Si2–O5", "group": "O(Si), which leaves", "length_ang": 1.618, "bond_order": 0.72, "charge": -1.03, "hydrogen_bonds_accepted": 0}, {"atoms": "Si2–O1", "group": "OH", "length_ang": 1.633, "bond_order": 0.75, "charge": -0.91, "hydrogen_bonds_accepted": 0, "angle_from_the_leaving_atom": 112}, {"atoms": "Si2–O3", "group": "OH", "length_ang": 1.638, "bond_order": 0.75, "charge": -0.92, "hydrogen_bonds_accepted": 0, "angle_from_the_leaving_atom": 105}, {"atoms": "Si2–O4", "group": "OH", "length_ang": 1.633, "bond_order": 0.75, "charge": -0.91, "hydrogen_bonds_accepted": 0, "angle_from_the_leaving_atom": 112}], "highest_filled_eV": -11.136, "lowest_empty_eV": 0.59}, "etchant_with_its_waters": {"molecules": "H₃PO₄ + 3 H₂O", "highest_filled_eV": -11.023, "imaginary_modes_counted_as_real_per_cm": ["14i"]}}, "mechanism": "associative: the centre takes a new group, and the bond breaks afterwards", "lowest_path_found": [{"point": "the reactants' complex", "molecules": "Si₂H₆O₄ + H₃PO₄ + 3 H₂O", "free_energy_at_25_C_kJ_per_mol": {"ωB97M-V": 15.0, "PBE0-D3(BJ)": 7.2, "r²SCAN-D4": 4.8, "LC-ωPBE-D3(BJ)": 16.5, "CCSD(T)": 20.1, "ωB97M-V in C-PCM": 6.3}, "energy_without_thermal_terms_by_ωB97M-V_kJ_per_mol": -53.8, "centre": "Si2", "centre's_charge": 1.94, "centre's_neighbours": [{"atoms": "Si2–O5", "group": "O(Si), which leaves", "length_ang": 1.616, "bond_order": 0.73, "charge": -1.02, "hydrogen_bonds_accepted": 0}, {"atoms": "Si2–O1", "group": "OH", "length_ang": 1.649, "bond_order": 0.7, "charge": -0.89, "hydrogen_bonds_accepted": 1, "angle_from_the_leaving_atom": 110}, {"atoms": "Si2–O3", "group": "OH", "length_ang": 1.631, "bond_order": 0.77, "charge": -0.94, "hydrogen_bonds_accepted": 0, "angle_from_the_leaving_atom": 108}, {"atoms": "Si2–O4", "group": "OH", "length_ang": 1.632, "bond_order": 0.76, "charge": -0.93, "hydrogen_bonds_accepted": 0, "angle_from_the_leaving_atom": 108}], "imaginary_modes_counted_as_real_per_cm": ["11i"]}, {"point": "saddle 1", "what": "Between the two ends of its descents, Si2–O11 forms.", "unstable_mode_per_cm": "121i", "that_mode_mostly_changes": ["Si2–O11"], "free_energy_at_25_C_kJ_per_mol": {"ωB97M-V": 48.9, "PBE0-D3(BJ)": 46.9, "r²SCAN-D4": 42.7, "LC-ωPBE-D3(BJ)": 50.6, "CCSD(T)": 56.8, "ωB97M-V in C-PCM": 39.6}, "energy_without_thermal_terms_by_ωB97M-V_kJ_per_mol": -20.7, "centre": "Si2", "centre's_charge": 1.9, "centre's_neighbours": [{"atoms": "Si2–O5", "group": "O(Si), which leaves", "length_ang": 1.667, "bond_order": 0.66, "charge": -1.03, "hydrogen_bonds_accepted": 0}, {"atoms": "Si2–O1", "group": "OH", "length_ang": 1.643, "bond_order": 0.75, "charge": -0.9, "hydrogen_bonds_accepted": 0, "angle_from_the_leaving_atom": 99}, {"atoms": "Si2–O3", "group": "OH", "length_ang": 1.677, "bond_order": 0.66, "charge": -0.85, "hydrogen_bonds_accepted": 2, "angle_from_the_leaving_atom": 99}, {"atoms": "Si2–O4", "group": "OH", "length_ang": 1.659, "bond_order": 0.71, "charge": -0.87, "hydrogen_bonds_accepted": 1, "angle_from_the_leaving_atom": 99}, {"atoms": "Si2–O11", "group": "O(P)", "length_ang": 2.229, "bond_order": 0.24, "charge": -1.01, "hydrogen_bonds_accepted": 0, "angle_from_the_leaving_atom": 179}], "other_imaginary_modes_counted_as_real_per_cm": ["4i"]}, {"point": "intermediate 1", "what": "an adduct", "molecules": "Si₂H₉PO₈ + 3 H₂O", "free_energy_at_25_C_kJ_per_mol": {"ωB97M-V": 46.4, "PBE0-D3(BJ)": 41.4, "r²SCAN-D4": 36.9, "LC-ωPBE-D3(BJ)": 44.6, "CCSD(T)": 54.5, "ωB97M-V in C-PCM": 36.4}, "energy_without_thermal_terms_by_ωB97M-V_kJ_per_mol": -26.1, "centre": "Si2", "centre's_charge": 1.88, "centre's_neighbours": [{"atoms": "Si2–O5", "group": "O(Si), which leaves", "length_ang": 1.71, "bond_order": 0.6, "charge": -1.04, "hydrogen_bonds_accepted": 0}, {"atoms": "Si2–O1", "group": "OH", "length_ang": 1.662, "bond_order": 0.72, "charge": -0.91, "hydrogen_bonds_accepted": 0, "angle_from_the_leaving_atom": 94}, {"atoms": "Si2–O3", "group": "OH", "length_ang": 1.699, "bond_order": 0.63, "charge": -0.85, "hydrogen_bonds_accepted": 2, "angle_from_the_leaving_atom": 94}, {"atoms": "Si2–O4", "group": "OH", "length_ang": 1.678, "bond_order": 0.69, "charge": -0.87, "hydrogen_bonds_accepted": 1, "angle_from_the_leaving_atom": 94}, {"atoms": "Si2–O11", "group": "O(P)", "length_ang": 1.906, "bond_order": 0.41, "charge": -0.97, "hydrogen_bonds_accepted": 0, "angle_from_the_leaving_atom": 179}]}, {"point": "saddle 2", "what": "Between the two ends of its descents, H22 moves from O14 to O5.", "unstable_mode_per_cm": "562i", "that_mode_mostly_changes": ["O5–H22", "O14–H22"], "free_energy_at_25_C_kJ_per_mol": {"ωB97M-V": 68.1, "PBE0-D3(BJ)": 62.0, "r²SCAN-D4": 56.1, "LC-ωPBE-D3(BJ)": 64.6, "CCSD(T)": 77.3, "ωB97M-V in C-PCM": 66.7}, "energy_without_thermal_terms_by_ωB97M-V_kJ_per_mol": -3.0, "note": "By ωB97M-V, with the thermal terms, it lies under a neighbouring minimum, and so is no barrier from that side.", "centre": "Si2", "centre's_charge": 1.87, "centre's_neighbours": [{"atoms": "Si2–O5", "group": "O(Si), which leaves", "length_ang": 1.833, "bond_order": 0.45, "charge": -0.91, "hydrogen_bonds_accepted": 1}, {"atoms": "Si2–O1", "group": "OH", "length_ang": 1.677, "bond_order": 0.68, "charge": -0.88, "hydrogen_bonds_accepted": 1, "angle_from_the_leaving_atom": 89}, {"atoms": "Si2–O3", "group": "OH", "length_ang": 1.677, "bond_order": 0.68, "charge": -0.87, "hydrogen_bonds_accepted": 1, "angle_from_the_leaving_atom": 91}, {"atoms": "Si2–O4", "group": "OH", "length_ang": 1.655, "bond_order": 0.73, "charge": -0.91, "hydrogen_bonds_accepted": 0, "angle_from_the_leaving_atom": 88}, {"atoms": "Si2–O11", "group": "O(P)", "length_ang": 1.807, "bond_order": 0.49, "charge": -0.98, "hydrogen_bonds_accepted": 0, "angle_from_the_leaving_atom": 178}], "other_changing_bonds": [{"atoms": "O5–H22", "length_ang": 1.223, "bond_order": 0.4}, {"atoms": "O14–H22", "length_ang": 1.194, "bond_order": 0.43}]}, {"point": "intermediate 2", "what": "an adduct", "molecules": "Si₂H₉PO₈ + 3 H₂O", "free_energy_at_25_C_kJ_per_mol": {"ωB97M-V": 69.3, "PBE0-D3(BJ)": 68.3, "r²SCAN-D4": 65.6, "LC-ωPBE-D3(BJ)": 68.3, "CCSD(T)": 77.1, "ωB97M-V in C-PCM": 70.9}, "energy_without_thermal_terms_by_ωB97M-V_kJ_per_mol": -10.3, "centre": "Si2", "centre's_charge": 1.88, "centre's_neighbours": [{"atoms": "Si2–O5", "group": "OH(Si), which leaves", "length_ang": 1.909, "bond_order": 0.38, "charge": -0.84, "hydrogen_bonds_accepted": 0}, {"atoms": "Si2–O1", "group": "OH", "length_ang": 1.683, "bond_order": 0.66, "charge": -0.86, "hydrogen_bonds_accepted": 2, "angle_from_the_leaving_atom": 88}, {"atoms": "Si2–O3", "group": "OH", "length_ang": 1.651, "bond_order": 0.73, "charge": -0.89, "hydrogen_bonds_accepted": 0, "angle_from_the_leaving_atom": 85}, {"atoms": "Si2–O4", "group": "OH", "length_ang": 1.654, "bond_order": 0.73, "charge": -0.91, "hydrogen_bonds_accepted": 0, "angle_from_the_leaving_atom": 86}, {"atoms": "Si2–O11", "group": "O(P)", "length_ang": 1.759, "bond_order": 0.54, "charge": -0.98, "hydrogen_bonds_accepted": 0, "angle_from_the_leaving_atom": 179}]}, {"point": "saddle 3", "what": "Between the two ends of its descents, Si2–O5 breaks.", "unstable_mode_per_cm": "98i", "that_mode_mostly_changes": ["Si2–O5"], "free_energy_at_25_C_kJ_per_mol": {"ωB97M-V": 67.6, "PBE0-D3(BJ)": 68.0, "r²SCAN-D4": 65.3, "LC-ωPBE-D3(BJ)": 70.4, "CCSD(T)": 74.8, "ωB97M-V in C-PCM": 63.1}, "energy_without_thermal_terms_by_ωB97M-V_kJ_per_mol": -4.4, "note": "By ωB97M-V, with the thermal terms, it lies under a neighbouring minimum, and so is no barrier from that side.", "centre": "Si2", "centre's_charge": 1.91, "centre's_neighbours": [{"atoms": "Si2–O5", "group": "OH(Si), which leaves", "length_ang": 2.326, "bond_order": 0.18, "charge": -0.88, "hydrogen_bonds_accepted": 0}, {"atoms": "Si2–O1", "group": "OH", "length_ang": 1.635, "bond_order": 0.75, "charge": -0.89, "hydrogen_bonds_accepted": 0, "angle_from_the_leaving_atom": 79}, {"atoms": "Si2–O3", "group": "OH", "length_ang": 1.646, "bond_order": 0.73, "charge": -0.88, "hydrogen_bonds_accepted": 1, "angle_from_the_leaving_atom": 81}, {"atoms": "Si2–O4", "group": "OH", "length_ang": 1.645, "bond_order": 0.73, "charge": -0.88, "hydrogen_bonds_accepted": 1, "angle_from_the_leaving_atom": 81}, {"atoms": "Si2–O11", "group": "O(P)", "length_ang": 1.687, "bond_order": 0.61, "charge": -0.98, "hydrogen_bonds_accepted": 0, "angle_from_the_leaving_atom": 178}]}, {"point": "the products' complex", "molecules": "SiH₅PO₇ + SiH₄O + 3 H₂O", "free_energy_at_25_C_kJ_per_mol": {"ωB97M-V": 31.4, "PBE0-D3(BJ)": 24.1, "r²SCAN-D4": 22.9, "LC-ωPBE-D3(BJ)": 31.6, "CCSD(T)": 37.8, "ωB97M-V in C-PCM": 27.3}, "energy_without_thermal_terms_by_ωB97M-V_kJ_per_mol": -39.1, "centre": "Si2", "centre's_charge": 1.96, "centre's_neighbours": [{"atoms": "Si2–O5", "group": "OH(Si), which leaves", "length_ang": 3.487, "bond_order": 0, "charge": -0.9, "hydrogen_bonds_accepted": 1}, {"atoms": "Si2–O1", "group": "OH", "length_ang": 1.62, "bond_order": 0.78, "charge": -0.91, "hydrogen_bonds_accepted": 1}, {"atoms": "Si2–O3", "group": "OH", "length_ang": 1.625, "bond_order": 0.77, "charge": -0.9, "hydrogen_bonds_accepted": 0}, {"atoms": "Si2–O4", "group": "OH", "length_ang": 1.633, "bond_order": 0.75, "charge": -0.88, "hydrogen_bonds_accepted": 1}, {"atoms": "Si2–O7", "group": "O(P)", "length_ang": 1.649, "bond_order": 0.66, "charge": -0.98, "hydrogen_bonds_accepted": 0}]}], "barrier": {"at_25_C_kJ_per_mol": {"ωB97M-V": 69.3, "PBE0-D3(BJ)": 68.3, "r²SCAN-D4": 65.6, "LC-ωPBE-D3(BJ)": 70.4, "CCSD(T)": 77.3, "ωB97M-V in C-PCM": 70.9}, "range_over_the_methods_kJ_per_mol": 11.7, "that_range_as_percent_of_ωB97M-V's_barrier": 17, "by_ωB97M-V_it_runs": "from the separate reactants to intermediate 2", "its_parts_by_ωB97M-V_kJ_per_mol": {"energy_in_a_vacuum": -37.4, "the_continuum": 27.1, "zero_point_energy": 16.6, "thermal_enthalpy": -4.9, "minus_T_times_entropy": 68.0}, "the_same_rise_by_the_structures'_B3LYP-D4_kJ_per_mol": 71.1}, "rates": [{"celsius": 25, "barrier_by_ωB97M-V_kJ_per_mol": 69.3, "log10_of_the_rate_per_second_with_1_mol_per_L_of_etchant": {"ωB97M-V": 0.7, "PBE0-D3(BJ)": 0.8, "r²SCAN-D4": 1.3, "LC-ωPBE-D3(BJ)": 0.5, "CCSD(T)": -0.8, "ωB97M-V in C-PCM": 0.4}, "log10_of_the_dilute_rate_constant_from_the_separate_reactants_by_ωB97M-V_L_per_mol_s": 0.7}, {"celsius": 80, "barrier_by_ωB97M-V_kJ_per_mol": 81.5, "log10_of_the_rate_per_second_with_1_mol_per_L_of_etchant": {"ωB97M-V": 0.8, "PBE0-D3(BJ)": 1.0, "r²SCAN-D4": 1.4, "LC-ωPBE-D3(BJ)": 0.7, "CCSD(T)": -0.4, "ωB97M-V in C-PCM": 0.6}}, {"celsius": 160, "barrier_by_ωB97M-V_kJ_per_mol": 99.2, "log10_of_the_rate_per_second_with_1_mol_per_L_of_etchant": {"ωB97M-V": 1.0, "PBE0-D3(BJ)": 1.1, "r²SCAN-D4": 1.5, "LC-ωPBE-D3(BJ)": 1.0, "CCSD(T)": -0.1, "ωB97M-V in C-PCM": 0.8}}], "another_path": {"mechanism": "associative: the centre takes a new group, and the bond breaks afterwards", "points": ["the reactants' complex", {"point": "saddle 4", "what": "Between the two ends of its descents, Si2–O11 forms and H16 moves from O9 to O3.", "unstable_mode_per_cm": "756i", "that_mode_mostly_changes": ["O3–H16", "O9–H16"], "free_energy_at_25_C_kJ_per_mol": {"ωB97M-V": 62.6, "PBE0-D3(BJ)": 55.7, "r²SCAN-D4": 49.4, "CCSD(T)": 72.4, "ωB97M-V in C-PCM": 54.2}, "energy_without_thermal_terms_by_ωB97M-V_kJ_per_mol": -1.8, "centre": "Si2", "centre's_charge": 1.88, "centre's_neighbours": [{"atoms": "Si2–O5", "group": "O(Si), which leaves", "length_ang": 1.704, "bond_order": 0.6, "charge": -1.04, "hydrogen_bonds_accepted": 0}, {"atoms": "Si2–O1", "group": "OH", "length_ang": 1.659, "bond_order": 0.73, "charge": -0.91, "hydrogen_bonds_accepted": 0, "angle_from_the_leaving_atom": 94}, {"atoms": "Si2–O3", "group": "OH", "length_ang": 1.709, "bond_order": 0.61, "charge": -0.8, "hydrogen_bonds_accepted": 1, "angle_from_the_leaving_atom": 94}, {"atoms": "Si2–O4", "group": "OH", "length_ang": 1.677, "bond_order": 0.69, "charge": -0.88, "hydrogen_bonds_accepted": 1, "angle_from_the_leaving_atom": 94}, {"atoms": "Si2–O11", "group": "O(P)", "length_ang": 1.927, "bond_order": 0.41, "charge": -0.98, "hydrogen_bonds_accepted": 0, "angle_from_the_leaving_atom": 179}], "other_changing_bonds": [{"atoms": "O3–H16", "length_ang": 1.231, "bond_order": 0.39}, {"atoms": "O9–H16", "length_ang": 1.185, "bond_order": 0.44}]}, {"point": "intermediate 3", "what": "an adduct", "molecules": "Si₂H₉PO₈ + 3 H₂O", "free_energy_at_25_C_kJ_per_mol": {"ωB97M-V": 50.8, "PBE0-D3(BJ)": 51.0, "r²SCAN-D4": 46.5, "LC-ωPBE-D3(BJ)": 51.5, "CCSD(T)": 58.3, "ωB97M-V in C-PCM": 49.0}, "energy_without_thermal_terms_by_ωB97M-V_kJ_per_mol": -28.9, "centre": "Si2", "centre's_charge": 1.89, "centre's_neighbours": [{"atoms": "Si2–O5", "group": "O(Si), which leaves", "length_ang": 1.716, "bond_order": 0.59, "charge": -1.01, "hydrogen_bonds_accepted": 1}, {"atoms": "Si2–O1", "group": "OH", "length_ang": 1.656, "bond_order": 0.73, "charge": -0.91, "hydrogen_bonds_accepted": 0, "angle_from_the_leaving_atom": 97}, {"atoms": "Si2–O3", "group": "OH", "length_ang": 1.652, "bond_order": 0.74, "charge": -0.9, "hydrogen_bonds_accepted": 0, "angle_from_the_leaving_atom": 94}, {"atoms": "Si2–O4", "group": "OH₂", "length_ang": 1.988, "bond_order": 0.36, "charge": -0.71, "hydrogen_bonds_accepted": 0, "angle_from_the_leaving_atom": 179}, {"atoms": "Si2–O11", "group": "O(P)", "length_ang": 1.68, "bond_order": 0.61, "charge": -0.97, "hydrogen_bonds_accepted": 0, "angle_from_the_leaving_atom": 94}]}, {"point": "saddle 5", "what": "Between the two ends of its descents, Si2–O5 breaks, H21 moves from O7 to O14, H24 moves from O12 to O10, H25 moves from O4 to O12 and H29 moves from O14 to O5.", "unstable_mode_per_cm": "491i", "that_mode_mostly_changes": ["O4–H25", "O12–H25"], "free_energy_at_25_C_kJ_per_mol": {"ωB97M-V": 87.6, "PBE0-D3(BJ)": 81.1, "r²SCAN-D4": 73.8, "LC-ωPBE-D3(BJ)": 83.2, "CCSD(T)": 100.7, "ωB97M-V in C-PCM": 90.7}, "energy_without_thermal_terms_by_ωB97M-V_kJ_per_mol": 15.6, "centre": "Si2", "centre's_charge": 1.89, "centre's_neighbours": [{"atoms": "Si2–O5", "group": "OH(Si), which leaves", "length_ang": 1.959, "bond_order": 0.36, "charge": -0.85, "hydrogen_bonds_accepted": 0}, {"atoms": "Si2–O1", "group": "OH", "length_ang": 1.65, "bond_order": 0.75, "charge": -0.91, "hydrogen_bonds_accepted": 0, "angle_from_the_leaving_atom": 89}, {"atoms": "Si2–O3", "group": "OH", "length_ang": 1.651, "bond_order": 0.73, "charge": -0.89, "hydrogen_bonds_accepted": 0, "angle_from_the_leaving_atom": 84}, {"atoms": "Si2–O4", "group": "OH", "length_ang": 1.765, "bond_order": 0.54, "charge": -0.81, "hydrogen_bonds_accepted": 1, "angle_from_the_leaving_atom": 178}, {"atoms": "Si2–O11", "group": "O(P)", "length_ang": 1.66, "bond_order": 0.65, "charge": -0.99, "hydrogen_bonds_accepted": 0, "angle_from_the_leaving_atom": 85}], "other_changing_bonds": [{"atoms": "O4–H25", "length_ang": 1.275, "bond_order": 0.36}, {"atoms": "O5–H29", "length_ang": 1.042, "bond_order": 0.62}, {"atoms": "O10–H24", "length_ang": 1.511, "bond_order": 0.2}, {"atoms": "O12–H24", "length_ang": 1.037, "bond_order": 0.63}, {"atoms": "O12–H25", "length_ang": 1.156, "bond_order": 0.47}, {"atoms": "O14–H29", "length_ang": 1.498, "bond_order": 0.21}]}, "the products' complex"], "barrier_at_25_C_kJ_per_mol": {"ωB97M-V": 87.6, "PBE0-D3(BJ)": 81.1, "r²SCAN-D4": 73.8, "LC-ωPBE-D3(BJ)": 83.2, "CCSD(T)": 100.7, "ωB97M-V in C-PCM": 90.7}}, "net_reaction": {"about": "That bond's reaction with the neutral reagent, between separate molecules in the continuum with no explicit water, each at 1 mol/L but for water, which is pure. Against eight measured equilibria, ωB97M-V's net reactions are 28 kJ/mol (109%) too favourable for the four in which HF replaces a borate's OH, and 6 (47%) off on average for the rest.", "smiles": "O=P(O)(O)O + O[Si](O)(O)O[SiH3] >> O=P(O)(O)O[Si](O)(O)O + O[SiH3]", "free_energy_at_25_C_kJ_per_mol": {"ωB97M-V": 12.1, "PBE0-D3(BJ)": 12.0, "r²SCAN-D4": 12.3, "LC-ωPBE-D3(BJ)": 12.2, "CCSD(T)": 12.9, "ωB97M-V in C-PCM": 11.0}, "energy_without_thermal_terms_by_ωB97M-V_kJ_per_mol": 6.0}, "other_saddles_or_held_points": {"about": "These are the structures' own B3LYP-D4 energies, with no thermal terms, above the reactants' complex. None is on the paths above.", "list": [{"between": ["intermediate 3", "intermediate 1"], "is_a_saddle": true, "energy_kJ_per_mol": 61.9, "changing_bonds_ang": ["O–H 1.27", "O–H 1.15"]}, {"between": ["intermediate 3", "an adduct"], "is_a_saddle": true, "energy_kJ_per_mol": 69.5, "changing_bonds_ang": ["O–H 1.13", "O–H 1.62", "O–H 1.30"]}, {"between": ["intermediate 2", "a side reaction's product"], "is_a_saddle": true, "energy_kJ_per_mol": 75.6, "changing_bonds_ang": ["Si–O 1.82", "O–H 1.16", "O–H 1.05", "O–H 1.27", "O–H 1.46"]}, {"between": ["intermediate 2", "an adduct"], "is_a_saddle": true, "energy_kJ_per_mol": 77.2, "changing_bonds_ang": ["O–H 1.20", "O–H 1.55", "O–H 1.21", "O–H 1.03"]}, {"between": ["the products' complex", "intermediate 1"], "is_a_saddle": true, "energy_kJ_per_mol": 78.3, "changing_bonds_ang": ["Si–O 1.88", "O–H 1.22", "O–H 1.20"]}, {"between": ["intermediate 3", "intermediate 2"], "is_a_saddle": true, "energy_kJ_per_mol": 82.5, "changing_bonds_ang": ["Si–O 1.89", "O–H 1.39", "O–H 1.18", "O–H 1.45", "O–H 1.06", "O–H 1.08", "O–H 1.25"]}]}, "starts_in_the_search": 10017, "series": ["Si–OSiH₃, with OH or F on the centre, in which what changes is the number of F groups on the centre", "Si–OSiH₃, with OH or OSiH₃ on the centre, in which what changes is the number of OSiH₃ groups on the centre", "Si(OH)₂–OSiH₃, with OH or O⁻ on the centre, in which what changes is the number of O⁻ groups on the centre", "Si(OH)₃ bound to another Si through O, in which what changes is the group that leaves", "Si–OSiH₃, with OH or CH₃ on the centre, in which what changes is the number of CH₃ groups on the centre", "Si–OSiH₃, with OH or H on the centre, in which what changes is the number of H groups on the centre", "Si–OSiH₃, with OH or NH₂ on the centre, in which what changes is the number of NH₂ groups on the centre", "Si(OH)₃ bound to SiH₃ through a bridge, in which what changes is the bridge", "Si(OH)₃–OSiH₃ with each etchant"], "structures_ang": {"the separate cluster": ["O -1.291 1.929 0.038", "Si -0.788 0.436 0.470", "O 0.247 0.451 1.739", "O -2.203 -0.311 0.795", "O 0.019 -0.307 -0.720", "Si 1.414 -0.958 -1.309", "H -0.630 2.605 -0.171", "H -0.037 0.858 2.571", "H -2.192 -1.245 1.052", "H 2.207 0.100 -1.977", "H 2.203 -1.549 -0.201", "H 1.050 -2.008 -2.287"], "the reactants' complex": ["O -0.206 -1.069 0.928", "Si 1.333 -0.485 0.819", "O 1.813 -0.442 -0.739", "O 1.334 0.977 1.544", "O 2.349 -1.446 1.628", "Si 3.840 -2.114 1.833", "O -3.004 2.800 1.520", "P -2.113 1.814 0.664", "O -2.960 1.508 -0.607", "O -2.107 0.567 1.615", "O -0.740 2.318 0.357", "O 0.485 1.573 -1.980", "O -1.235 -2.317 -1.206", "O -1.816 0.144 -2.398", "H -0.563 -1.602 0.166", "H 1.414 0.274 -1.296", "H 0.640 1.599 1.217", "H 4.678 -1.207 2.653", "H 3.671 -3.408 2.532", "H 4.483 -2.331 0.515", "H -3.212 3.649 1.093", "H -0.943 0.601 -2.441", "H -1.385 -0.109 1.398", "H 0.069 2.018 -1.202", "H 0.910 2.268 -2.506", "H -2.002 -2.884 -1.026", "H -0.614 -2.877 -1.699", "H -1.621 -0.750 -2.032", "H -2.498 0.931 -1.350"], "saddle 1": ["O 1.267 -1.223 1.069", "Si 0.863 0.359 0.892", "O -0.771 0.722 0.802", "O 1.871 1.383 0.061", "O 1.170 0.878 2.446", "Si 1.516 0.255 3.924", "O 0.210 0.822 -3.433", "P -0.475 0.030 -2.279", "O -1.138 -1.150 -3.039", "O -1.627 0.937 -1.682", "O 0.456 -0.372 -1.174", "O -2.494 -1.542 0.829", "O 1.892 2.474 -2.443", "O -2.523 -2.712 -1.600", "H 1.157 -1.760 0.271", "H -1.094 1.258 1.544", "H 2.389 1.953 0.651", "H 1.536 1.375 4.895", "H 2.843 -0.411 3.921", "H 0.485 -0.731 4.338", "H 0.878 1.530 -3.098", "H -1.888 -0.771 0.827", "H -1.504 1.017 -0.695", "H -2.503 -2.325 -0.682", "H -2.101 -3.582 -1.526", "H 1.543 3.377 -2.383", "H 1.903 2.132 -1.514", "H -2.163 -2.117 1.536", "H -1.698 -1.805 -2.458"], "intermediate 1": ["O 1.243 -1.242 1.041", "Si 0.800 0.327 0.718", "O -0.846 0.746 0.768", "O 1.868 1.417 0.022", "O 1.100 0.861 2.315", "Si 1.472 0.175 3.750", "O 0.255 0.833 -3.366", "P -0.468 0.076 -2.225", "O -1.038 -1.176 -2.922", "O -1.652 0.963 -1.688", "O 0.445 -0.256 -1.062", "O -2.575 -1.480 0.867", "O 1.932 2.486 -2.451", "O -2.384 -2.735 -1.497", "H 1.164 -1.851 0.293", "H -1.090 1.254 1.558", "H 2.321 1.957 0.688", "H 1.491 1.245 4.779", "H 2.810 -0.472 3.724", "H 0.467 -0.845 4.152", "H 0.930 1.559 -3.043", "H -1.970 -0.706 0.860", "H -1.575 1.049 -0.691", "H -2.447 -2.314 -0.593", "H -1.910 -3.571 -1.365", "H 1.586 3.392 -2.412", "H 1.953 2.165 -1.510", "H -2.284 -2.017 1.619", "H -1.598 -1.840 -2.326"], "saddle 2": ["O 1.592 0.477 0.009", "Si 0.127 -0.328 0.132", "O -1.266 0.488 -0.320", "O 0.068 -1.914 0.603", "O 0.353 -0.928 -1.585", "Si 0.542 -2.522 -2.065", "O 0.483 0.395 4.273", "P -0.518 -0.196 3.186", "O -0.492 -1.680 3.297", "O -1.900 0.466 3.525", "O -0.084 0.327 1.802", "O -3.177 1.235 1.434", "O 2.425 2.017 -2.082", "O 0.562 0.734 -3.326", "H 1.829 0.947 0.823", "H -1.566 0.330 -1.227", "H -0.094 -2.079 1.557", "H -0.679 -3.315 -1.810", "H 0.769 -2.443 -3.529", "H 1.721 -3.144 -1.426", "H 0.482 1.365 4.349", "H 0.426 -0.086 -2.469", "H -2.441 0.791 2.714", "H -2.508 1.014 0.734", "H -3.277 2.200 1.402", "H 2.239 1.467 -1.279", "H 3.321 1.774 -2.364", "H -0.242 1.276 -3.390", "H 1.303 1.333 -2.969"], "intermediate 2": ["O -0.778 -0.814 -0.678", "Si -0.480 0.832 -0.496", "O -1.539 1.932 -1.124", "O 0.700 1.274 0.576", "O -1.661 0.820 1.004", "Si -3.066 1.733 1.253", "O 2.832 -0.239 -2.268", "P 1.383 -0.061 -2.856", "O 0.670 -1.482 -2.780", "O 1.473 0.434 -4.247", "O 0.585 0.860 -1.896", "O 3.202 -0.969 0.192", "O 0.903 -2.110 1.183", "O -0.790 -0.689 2.838", "H -1.595 -1.163 -0.291", "H -1.341 2.248 -2.018", "H 1.587 1.325 0.191", "H -4.074 1.383 0.234", "H -3.527 1.327 2.599", "H -2.745 3.174 1.235", "H -0.289 -0.192 3.505", "H 0.026 -1.513 -2.023", "H 2.407 -1.394 0.599", "H 2.921 -0.523 -1.294", "H 3.395 -0.200 0.751", "H 0.910 -3.079 1.219", "H 0.336 -1.875 0.418", "H -0.127 -1.267 2.385", "H -1.318 0.227 1.791"], "saddle 3": ["O 0.340 -2.688 0.193", "Si 0.254 -1.072 0.427", "O -1.171 -0.311 0.109", "O 1.646 -0.229 0.186", "O 0.323 -1.170 -1.896", "Si 0.292 -2.540 -2.843", "O -0.286 1.104 3.497", "P -0.750 -0.368 3.230", "O -0.731 -1.167 4.469", "O -2.201 -0.305 2.586", "O 0.179 -0.948 2.107", "O 0.998 2.430 -0.400", "O -0.745 2.850 1.669", "O 0.246 1.277 -2.813", "H 0.303 -3.242 0.987", "H -1.491 -0.288 -0.805", "H 2.073 -0.385 -0.671", "H -0.924 -3.334 -2.552", "H 0.272 -2.105 -4.261", "H 1.500 -3.356 -2.589", "H -0.449 1.793 2.756", "H 0.283 -0.255 -2.322", "H -2.162 -0.204 1.602", "H 1.732 3.063 -0.442", "H 1.393 1.585 -0.091", "H -0.110 2.770 0.913", "H -0.631 3.751 2.010", "H 0.472 1.798 -2.006", "H -0.655 1.548 -3.050"], "the products' complex": ["O 1.243 0.604 1.377", "Si 1.204 -0.856 0.675", "O 2.580 -1.047 -0.169", "O 0.926 -2.021 1.785", "O 1.234 2.385 -0.611", "Si 2.193 2.237 -1.959", "O -0.058 -0.984 -0.379", "P -1.638 -1.023 -0.478", "O -2.018 -2.513 -0.734", "O -2.183 -0.697 0.953", "O -2.111 -0.123 -1.557", "O -0.829 -4.072 0.948", "O -1.416 2.456 -0.876", "O -1.529 1.648 1.772", "H 1.330 1.361 0.736", "H 2.712 -1.834 -0.720", "H 1.545 -2.169 2.516", "H 3.575 2.051 -1.464", "H 2.112 3.461 -2.794", "H 1.781 1.069 -2.776", "H 0.247 2.465 -0.750", "H -1.597 -3.175 -0.075", "H -1.981 0.246 1.311", "H -1.413 -4.379 1.659", "H -0.195 -3.456 1.377", "H -1.863 3.163 -1.366", "H -1.734 1.599 -1.252", "H -0.583 1.484 1.945", "H -1.535 2.120 0.906"], "saddle 4": ["O 1.837 -0.244 -2.311", "Si 0.557 -0.088 -1.267", "O 0.809 0.781 0.183", "O -0.841 -1.005 -1.391", "O -0.112 1.252 -2.079", "Si 0.450 2.544 -2.904", "O 2.723 -2.849 1.377", "P 1.428 -1.986 1.132", "O 1.457 -0.693 1.958", "O 0.329 -2.974 1.606", "O 1.277 -1.615 -0.338", "O -1.921 -2.049 0.919", "O -1.056 2.415 0.961", "O -2.206 0.313 2.378", "H 2.451 -0.960 -2.095", "H 1.148 0.149 1.184", "H -1.526 -0.545 -1.899", "H -0.620 3.573 -2.949", "H 0.812 2.184 -4.300", "H 1.648 3.134 -2.249", "H 3.565 -2.388 1.209", "H 0.127 1.494 0.408", "H -1.657 0.230 3.175", "H -1.648 -1.697 0.036", "H -2.079 -1.242 1.464", "H -0.637 -2.641 1.376", "H -1.572 1.739 1.461", "H -3.105 0.463 2.712", "H -1.639 2.703 0.242"], "intermediate 3": ["O -1.326 -0.846 -1.242", "Si -0.721 0.520 -0.528", "O -0.920 2.055 -1.107", "O 0.682 0.321 -1.922", "O -1.950 0.686 0.658", "Si -3.235 1.706 0.807", "O 1.184 -0.813 2.719", "P 1.553 -0.659 1.209", "O 1.274 -2.085 0.599", "O 2.943 -0.175 1.014", "O 0.499 0.323 0.609", "O 2.994 1.411 -1.241", "O 1.594 -2.249 -2.033", "O -1.375 -0.690 2.983", "H -2.133 -1.175 -0.820", "H -0.424 2.298 -1.901", "H 0.955 -0.616 -2.084", "H -4.025 1.763 -0.448", "H -4.090 1.171 1.894", "H -2.803 3.078 1.169", "H 0.173 -0.814 2.891", "H 1.453 -2.196 -0.381", "H 2.949 2.349 -1.000", "H 3.089 0.924 -0.387", "H 1.539 0.810 -1.719", "H 2.498 -2.363 -2.370", "H 1.064 -2.939 -2.464", "H -1.807 -1.558 2.953", "H -1.635 -0.237 2.143"], "saddle 5": ["O -1.329 -0.891 -1.173", "Si -0.557 0.448 -0.595", "O -0.998 1.997 -0.959", "O 0.667 0.369 -1.864", "O -1.935 0.604 0.789", "Si -3.223 1.695 0.840", "O 1.321 -0.891 2.727", "P 1.610 -0.710 1.268", "O 1.358 -2.122 0.567", "O 2.962 -0.161 0.876", "O 0.503 0.261 0.668", "O 2.856 1.214 -1.255", "O 1.651 -2.178 -2.124", "O -1.355 -0.563 2.967", "H -2.100 -1.190 -0.669", "H -0.623 2.359 -1.776", "H 0.913 -0.550 -2.126", "H -3.918 1.652 -0.461", "H -4.107 1.202 1.920", "H -2.754 3.058 1.159", "H -0.371 -0.728 2.960", "H 1.548 -2.169 -0.408", "H 2.852 2.165 -1.055", "H 2.989 0.705 -0.362", "H 1.800 0.886 -1.589", "H 2.549 -2.223 -2.490", "H 1.163 -2.904 -2.545", "H -1.767 -1.438 3.039", "H -1.706 0.099 1.671"]}, "run_times": ["search by a learned potential (OrbMol-v2) plus a model of solvation (29 atoms): 763 s on 32 vCPUs (AMD EPYC).", "convergence of saddles, with the descents to their ends, by B3LYP-D4 in C-PCM water, in PySCF, 10 runs (29 atoms): 531 to 910 s each on 16 vCPUs (AMD EPYC, Intel Xeon).", "relaxation of the lowest candidates by B3LYP-D4 in C-PCM water, in PySCF, 6 runs (29 atoms): 448 to 794 s each on 16 vCPUs (AMD EPYC, Intel Xeon).", "vibrations by B3LYP-D4 in C-PCM water, in PySCF, 11 runs (29 atoms): 815 to 1,138 s each on 32 vCPUs (AMD EPYC, Intel Xeon).", "def2-TZVPD single points in PySCF, in four functionals in SMD water, and in ωB97M-V also in C-PCM and a vacuum, 15 runs (29 atoms): 476 to 942 s each on 8 vCPUs (AMD EPYC, Intel Xeon).", "search by a learned potential (OrbMol-v2) plus a model of solvation, 4 runs (12 to 17 atoms): 74 to 428 s each on 16 vCPUs (AMD EPYC, Intel Xeon).", "relaxation of the lowest candidates by B3LYP-D4 in C-PCM water, in PySCF, 5 runs (6 to 17 atoms): 17 to 276 s each on 4 vCPUs (AMD EPYC, Intel Xeon).", "vibrations by B3LYP-D4 in C-PCM water, in PySCF, 3 runs (6 to 12 atoms): 21 to 177 s each on 4 vCPUs (AMD EPYC).", "vibrations by B3LYP-D4 in C-PCM water, in PySCF, 3 runs (14 to 17 atoms): 196 to 213 s each on 16 vCPUs (AMD EPYC).", "def2-TZVPD single points in PySCF, in four functionals in SMD water, and in ωB97M-V also in C-PCM and a vacuum, 6 runs (6 to 17 atoms): 39 to 293 s each on 4 vCPUs (AMD EPYC, Intel Xeon).", "search by a learned potential (OrbMol-v2) plus a model of solvation, 2 runs (6 to 8 atoms): 18 to 161 s each on 4 vCPUs (AMD EPYC).", "relaxation of the lowest candidates by B3LYP-D4 in C-PCM water, in PySCF (14 atoms): 173 s on 8 vCPUs (Intel Xeon)."]}